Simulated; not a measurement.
{"formula": "SrLaMgRuO6", "space_group": "Pc", "property": "infrared spectrum", "method": {"name": "r²SCAN, from the harmonic vibrations at Γ and the Born charges, with those charges from Berry phases, and with the electronic permittivity in HSE06", "program": "dft", "known_error": "In our tests of r²SCAN on 200 measured infrared and Raman lines of 41 crystals, half of the frequencies were within 1.6% and nine in ten within 7%, soft ones worst, but no intensity was compared with a measurement; none of those tests was on a magnet."}, "notes": ["In our tests HSE06's electronic permittivity was 5% below the measured one in MnO, and 7 to 25% below PBEsol+U's in four oxides.", "By symmetry, the optical modes are 28A′ + 29A″, seen in both Raman and infrared spectra.", "Only a few kinds of bond are examined in naming a mode's motion, so it may also stretch others.", "The lines are at their harmonic, transverse frequencies. Stability away from Γ wasn't calculated. Intensities are areas, averaged over directions and for a mole of the formula as it's written. A relative one has the largest as 100. Brackets give the direction of the field that is absorbed. Only the main shares of the kinetic energy are given.", "The remaining notes are on the crystal's structure and ground state.", "r²SCAN can choose the wrong magnetic order, or give one to a crystal that really has none."], "caution": "Some of these results are doubtful; see the notes after them.", "values": {"infrared_active_lines": 57, "strongest_line_cm-1": 583, "its_intensity_km_per_mol": 1188, "total_intensity_km_per_mol": 10108, "highest_polar_longitudinal_frequency_cm-1": 741, "lines": [{"frequency_cm-1": 80, "symmetry": "A′ (⊥ b)", "relative_intensity": 0, "raman_active": true, "kinetic_energy": "La 64%, O 18%, Sr 17%"}, {"frequency_cm-1": 89, "symmetry": "A″ (∥ b)", "relative_intensity": 0, "raman_active": true, "kinetic_energy": "La 44%, Sr 40%"}, {"frequency_cm-1": 100, "symmetry": "A″ (∥ b)", "relative_intensity": 0, "raman_active": true, "kinetic_energy": "La 85%"}, {"frequency_cm-1": 114, "symmetry": "A′ (⊥ b)", "relative_intensity": 1, "raman_active": true, "kinetic_energy": "Sr 59%, La 23%"}, {"frequency_cm-1": 122, "symmetry": "A″ (∥ b)", "relative_intensity": 2, "raman_active": true, "kinetic_energy": "Sr 54%, O 27%"}, {"frequency_cm-1": 123, "symmetry": "A′ (⊥ b)", "relative_intensity": 5, "raman_active": true, "kinetic_energy": "La 38%, O 36%, Sr 23%"}, {"frequency_cm-1": 129, "symmetry": "A″ (∥ b)", "relative_intensity": 1, "raman_active": true, "kinetic_energy": "O 53%, Sr 24%, La 18%"}, {"frequency_cm-1": 131, "symmetry": "A″ (∥ b)", "relative_intensity": 7, "raman_active": true, "kinetic_energy": "O 42%, La 34%, Sr 20%"}, {"frequency_cm-1": 134, "symmetry": "A′ (⊥ b)", "relative_intensity": 14, "raman_active": true, "kinetic_energy": "La 65%, Sr 19%"}, {"frequency_cm-1": 143, "symmetry": "A″ (∥ b)", "relative_intensity": 16, "raman_active": true, "kinetic_energy": "O 63%, La 25%"}, {"frequency_cm-1": 155, "symmetry": "A′ (⊥ b)", "relative_intensity": 13, "raman_active": true, "kinetic_energy": "Ru 34%, O 33%, Sr 26%"}, {"frequency_cm-1": 158, "symmetry": "A″ (∥ b)", "relative_intensity": 14, "raman_active": true, "kinetic_energy": "Sr 51%, O 23%, Ru 23%"}, {"frequency_cm-1": 161, "symmetry": "A′ (⊥ b)", "relative_intensity": 20, "raman_active": true, "kinetic_energy": "Sr 42%, Ru 30%, O 19%"}, {"frequency_cm-1": 167, "symmetry": "A′ (⊥ b)", "relative_intensity": 19, "raman_active": true, "kinetic_energy": "O 44%, La 32%, Ru 18%"}, {"frequency_cm-1": 169, "symmetry": "A″ (∥ b)", "relative_intensity": 4, "raman_active": true, "kinetic_energy": "Sr 43%, O 26%, Ru 20%"}, {"frequency_cm-1": 175, "symmetry": "A″ (∥ b)", "relative_intensity": 0, "raman_active": true, "kinetic_energy": "La 33%, O 30%, Sr 26%"}, {"frequency_cm-1": 177, "symmetry": "A′ (⊥ b)", "relative_intensity": 6, "raman_active": true, "kinetic_energy": "Sr 63%, O 25%"}, {"frequency_cm-1": 196, "symmetry": "A″ (∥ b)", "relative_intensity": 0, "raman_active": true, "kinetic_energy": "Ru 71%, O 22%"}, {"frequency_cm-1": 238, "symmetry": "A′ (⊥ b)", "relative_intensity": 0, "raman_active": true, "kinetic_energy": "O 98%"}, {"frequency_cm-1": 252, "symmetry": "A′ (⊥ b)", "relative_intensity": 2, "raman_active": true, "kinetic_energy": "O 95%"}, {"frequency_cm-1": 276, "symmetry": "A′ (⊥ b)", "relative_intensity": 1, "raman_active": true, "kinetic_energy": "O 81%, Mg 16%"}, {"frequency_cm-1": 278, "symmetry": "A″ (∥ b)", "relative_intensity": 0, "raman_active": true, "kinetic_energy": "O 93%"}, {"frequency_cm-1": 283, "symmetry": "A″ (∥ b)", "relative_intensity": 10, "raman_active": true, "kinetic_energy": "O 92%"}, {"frequency_cm-1": 294, "symmetry": "A″ (∥ b)", "relative_intensity": 3, "raman_active": true, "kinetic_energy": "O 88%"}, {"frequency_cm-1": 299, "symmetry": "A″ (∥ b)", "relative_intensity": 14, "raman_active": true, "kinetic_energy": "Mg 49%, O 46%"}, {"frequency_cm-1": 306, "symmetry": "A′ (⊥ b)", "relative_intensity": 20, "raman_active": true, "kinetic_energy": "O 86%"}, {"frequency_cm-1": 324, "symmetry": "A′ (⊥ b)", "relative_intensity": 42, "raman_active": true, "kinetic_energy": "O 62%, Mg 20%, Ru 17%"}, {"frequency_cm-1": 326, "symmetry": "A″ (∥ b)", "relative_intensity": 1, "raman_active": true, "kinetic_energy": "Mg 51%, O 42%"}, {"frequency_cm-1": 330, "symmetry": "A′ (⊥ b)", "relative_intensity": 4, "raman_active": true, "kinetic_energy": "O 97%"}, {"frequency_cm-1": 337, "symmetry": "A′ (⊥ b)", "relative_intensity": 59, "raman_active": true, "kinetic_energy": "Mg 50%, O 42%"}, {"frequency_cm-1": 340, "symmetry": "A″ (∥ b)", "relative_intensity": 19, "raman_active": true, "kinetic_energy": "O 51%, Mg 43%"}, {"frequency_cm-1": 344, "symmetry": "A′ (⊥ b)", "relative_intensity": 89, "raman_active": true, "kinetic_energy": "Mg 52%, O 40%"}, {"frequency_cm-1": 346, "symmetry": "A″ (∥ b)", "relative_intensity": 83, "raman_active": true, "kinetic_energy": "O 67%, Mg 19%"}, {"frequency_cm-1": 361, "symmetry": "A″ (∥ b)", "relative_intensity": 0, "raman_active": true, "kinetic_energy": "O 90%"}, {"frequency_cm-1": 372, "symmetry": "A′ (⊥ b)", "relative_intensity": 19, "raman_active": true, "kinetic_energy": "O 75%, Mg 20%"}, {"frequency_cm-1": 372, "symmetry": "A″ (∥ b)", "relative_intensity": 2, "raman_active": true, "kinetic_energy": "Mg 51%, Ru 28%, O 21%", "motion": "stretches Mg–O"}, {"frequency_cm-1": 381, "symmetry": "A′ (⊥ b)", "relative_intensity": 15, "raman_active": true, "kinetic_energy": "Mg 46%, O 28%, Ru 26%"}, {"frequency_cm-1": 385, "symmetry": "A′ (⊥ b)", "relative_intensity": 50, "raman_active": true, "kinetic_energy": "O 42%, Ru 29%, Mg 28%"}, {"frequency_cm-1": 399, "symmetry": "A″ (∥ b)", "relative_intensity": 0, "raman_active": true, "kinetic_energy": "O 98%"}, {"frequency_cm-1": 407, "symmetry": "A′ (⊥ b)", "relative_intensity": 2, "raman_active": true, "kinetic_energy": "O 54%, Mg 26%, Ru 16%"}, {"frequency_cm-1": 411, "symmetry": "A′ (⊥ b)", "relative_intensity": 0, "raman_active": true, "kinetic_energy": "O 96%"}, {"frequency_cm-1": 419, "symmetry": "A′ (⊥ b)", "relative_intensity": 0, "raman_active": true, "kinetic_energy": "O 98%"}, {"frequency_cm-1": 420, "symmetry": "A″ (∥ b)", "relative_intensity": 0, "raman_active": true, "kinetic_energy": "O 57%, Mg 24%, Ru 17%"}, {"frequency_cm-1": 450, "symmetry": "A″ (∥ b)", "relative_intensity": 0, "raman_active": true, "kinetic_energy": "O 83%"}, {"frequency_cm-1": 471, "symmetry": "A″ (∥ b)", "relative_intensity": 0, "raman_active": true, "kinetic_energy": "O 90%"}, {"frequency_cm-1": 551, "symmetry": "A′ (⊥ b)", "relative_intensity": 4, "raman_active": true, "kinetic_energy": "O 100%", "motion": "stretches Ru–O and Mg–O"}, {"frequency_cm-1": 555, "symmetry": "A″ (∥ b)", "relative_intensity": 0, "raman_active": true, "kinetic_energy": "O 100%", "motion": "stretches Ru–O and Mg–O"}, {"frequency_cm-1": 561, "symmetry": "A′ (⊥ b)", "relative_intensity": 0, "raman_active": true, "kinetic_energy": "O 100%", "motion": "stretches Ru–O and Mg–O"}, {"frequency_cm-1": 582, "symmetry": "A′ (⊥ b)", "relative_intensity": 2, "raman_active": true, "kinetic_energy": "O 88%", "motion": "stretches Ru–O"}, {"frequency_cm-1": 583, "symmetry": "A″ (∥ b)", "relative_intensity": 100, "raman_active": true, "kinetic_energy": "O 90%", "motion": "stretches Ru–O"}, {"frequency_cm-1": 593, "symmetry": "A′ (⊥ b)", "relative_intensity": 93, "raman_active": true, "kinetic_energy": "O 91%", "motion": "stretches Ru–O"}, {"frequency_cm-1": 597, "symmetry": "A″ (∥ b)", "relative_intensity": 0, "raman_active": true, "kinetic_energy": "O 88%", "motion": "stretches Ru–O"}, {"frequency_cm-1": 601, "symmetry": "A′ (⊥ b)", "relative_intensity": 86, "raman_active": true, "kinetic_energy": "O 91%", "motion": "stretches Ru–O"}, {"frequency_cm-1": 620, "symmetry": "A″ (∥ b)", "relative_intensity": 0, "raman_active": true, "kinetic_energy": "O 85%", "motion": "stretches Ru–O"}, {"frequency_cm-1": 673, "symmetry": "A″ (∥ b)", "relative_intensity": 0, "raman_active": true, "kinetic_energy": "O 98%", "motion": "stretches Ru–O and Mg–O"}, {"frequency_cm-1": 713, "symmetry": "A″ (∥ b)", "relative_intensity": 0, "raman_active": true, "kinetic_energy": "O 100%", "motion": "stretches Ru–O and Mg–O"}, {"frequency_cm-1": 738, "symmetry": "A′ (⊥ b)", "relative_intensity": 0, "raman_active": true, "kinetic_energy": "O 100%", "motion": "stretches Ru–O and Mg–O"}]}, "structure": {"cell": {"a": 5.578, "b": 5.581, "c": 9.638, "beta": 125.26}, "sites": [["Sr", "2a", 0, 0.2258, 0], ["La", "2a", 0.4902, 0.2804, 0.5006], ["Mg", "2a", 0.7459, 0.2472, 0.2502], ["Ru", "2a", 0.2462, 0.2494, 0.75], ["O", "2a", 0.0103, 0.4689, 0.7818], ["O", "2a", 0.0745, 0.0278, 0.2865], ["O", "2a", 0.4304, 0.4816, 0.2159], ["O", "2a", 0.485, 0.0398, 0.713], ["O", "2a", 0.5471, 0.2641, 0.9928], ["O", "2a", 0.9294, 0.2413, 0.5064]], "relaxed_in": "r²SCAN", "starting_structure": "a calculated one from the Materials Project"}, "ground_state": {"method": "r²SCAN", "program": "dft", "energy_above_hull_meV_per_atom": 0, "magnetic_order": "antiferromagnetic"}, "notes_on_the_results": {"notes": ["The second strongest line, at 593 cm⁻¹, is 93% as strong as the strongest, so a small error could make them change places.", "The Born charges, as means over directions and each element's atoms, are 2.50 for Sr, 4.32 for La, 2.89 for Mg, 5.30 for Ru and −2.50 for O. A line's dipole needn't follow from the mean Born charges, since their principal values run from −3.90 to −1.63 for O.", "The remaining notes are on the crystal's structure and ground state.", "Without a U, the gap in r²SCAN of a compound with moments on an open d shell can be several times too narrow.", "The ground state leaves out spin–orbit coupling, which is strong on Ru, and can change or remove the moments, and with them the order and any gap."]}, "run_times": {"this_property": ["r²SCAN finite-difference Γ-point phonons with their ground state (40 atoms, 60 k-points, spin-polarised): 87 min on 16 vCPUs (AMD EPYC).", "r²SCAN single point with Berry-phase polarisation, 61 runs (40 atoms, 100 k-points, spin-polarised): 72 s to 3.0 min each on 16 vCPUs, summing to 1.9 h.", "HSE06 single point (40 atoms, 16 k-points, spin-polarised): 2.5 min on 16 vCPUs (AMD EPYC).", "HSE06 DFPT permittivity and Born charges with their ground state (40 atoms, 16 k-points, further k-points of its own for the field's response, spin-polarised): 11 min on 32 vCPUs (AMD EPYC).", "Together these used 61 vCPU-hours."]}}